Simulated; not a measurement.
{"formula": "Mg4Cu3Au", "space_group": "P4/mmm", "property": "plasma frequency and Fermi velocity", "method": {"name": "r²SCAN", "program": "The DFT code and BoltzTraP2 26.3.1", "known_error": "In our tests on 28 metals, its plasma frequencies missed the measured ones by 13% in the median and were mostly too high, most of all in the magnets Fe and FeSn, at 1.7 and 2.6 times the measured."}, "notes": ["BoltzTraP2 interpolated the bands from 396 irreducible k-points. The sums over the Fermi surface are at 300 K, without spin–orbit coupling. The plasma frequency is Drude's, unscreened. All electrons are taken to have one mean free path λ, which isn't calculated. Correlations that make electrons heavier are left out."], "structure": {"cell": {"a": 4.45, "c": 6.374}, "sites": [["Mg", "4i", 0, 0.5, 0.244], ["Cu", "1a", 0, 0, 0], ["Cu", "1b", 0, 0, 0.5], ["Cu", "1c", 0.5, 0.5, 0], ["Au", "1d", 0.5, 0.5, 0.5]], "relaxed_in": "r²SCAN", "starting_structure": "a calculated one from the Alexandria database"}, "values": {"plasma_frequency_eV": 8.01, "rms_fermi_velocity_1e5_m_per_s": 11.8, "resistivity_times_mean_free_path_1e-16_ohm_m2": 9.3, "lowest_plasma_frequency_eV": 7.8, "highest_plasma_frequency_eV": 8.11, "resistivity_times_mean_free_path_along_best_axis_1e-16_ohm_m2": 9.16, "resistivity_times_mean_free_path_along_worst_axis_1e-16_ohm_m2": 9.58}, "ground_state": {"method": "r²SCAN", "program": "dft", "energy_above_hull_meV_per_atom": 72, "magnetic_order": "none"}, "notes_on_the_results": {"notes": ["The plasma frequency is 8.11 eV in the ab plane and 7.80 along c, with a root mean square of 8.01. On their own k-mesh, these sums have 0.28 states per eV and atom at the Fermi level.", "The resistivity times λ is 9.16 × 10⁻¹⁶ Ω m² in the ab plane and 9.58 along c, with a harmonic mean of 9.30."]}, "run_times": {"this_property": ["r²SCAN single point with band energies, 2 runs (8 atoms, 384 k-points): 14 s (bands at 72 k-points) and 18 s (bands at 168 k-points) on 4 vCPUs (AMD EPYC).", "r²SCAN single point with band energies, 3 runs (8 atoms, 384 k-points): from 8 s (bands at 320 k-points) to 10 s (bands at 396 k-points) on 16 vCPUs (AMD EPYC), summing to 26 s.", "BoltzTraP2, band interpolation and Boltzmann transport, 3 runs (8 atoms): from 15 s (7 bands, 168 irreducible k-points) to 20 s (8 bands, 72 irreducible k-points) on 4 vCPUs (AMD EPYC), summing to 53 s.", "Together these used 13 vCPU-minutes."]}}